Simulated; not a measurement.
{"formula": "Pd3Pt4Zn2", "space_group": "C2/m", "property": "orbital make-up of the electronic states", "method": {"name": "r²SCAN, with Löwdin's projections of the states", "program": "our DFT code", "known_error": "In our tests on 61 crystals, our DFT code and VASP agreed within 0.05 eV on a centre and 1 point on a share nine times in ten, but another choice of orbitals often changes a share by 10 to 60% of itself, and typically moves a centre by 0.1 eV, or by 0.3 for an early metal's d and 0.7 for a metal's p."}, "notes": ["Our DFT code projects the states on free atoms' orbitals, made orthogonal by Löwdin's method, and our own script averages over energy, so counts and shares are approximate.", "A shell's centre is the mean energy of the middle 80% of its filled states, over all its element's atoms, and its marks are the means around their 10% and 90% points. Its count includes its share of the bonds, so a formally empty shell has one too.", "In our tests against measurement (in arXiv:1505.05245 and arXiv:2007.11150), r²SCAN put the d states of Zn and Cd 1.6 to 3.2 eV too high.", "Energies are from the Fermi level, and states are counted down to −12 eV, or −17 for Zn 3d. A shell may have gaps between its marks, so its centre is a mean and needn't be a level. Weight in a distant band can pull a mark far out, and the centre too.", "Densities of states are of both spins, and are converged to about 5%, except beside narrow peaks and in dips. Those at the Fermi level are averaged over about 0.1 eV, so beside a steep edge they take in its tail.", "The rest of the states lies in shells that aren't named, such as most elements' outer s, or in no orbital, as between the atoms. Most metals' empty p shells aren't projected on, so their neighbours' counts and shares take in part of that weight.", "These states are calculated without spin–orbit coupling, which would split Pt 5d."], "values": {"filled_shells": {"Pd 4d": {"electrons_per_atom": 9.4, "centre_eV": -2.89, "lower_mark_eV": -5.3, "upper_mark_eV": -0.9}, "Pt 5d": {"electrons_per_atom": 9.0, "centre_eV": -3.19, "lower_mark_eV": -5.6, "upper_mark_eV": -0.8}, "Zn 3d": {"electrons_per_atom": 10.0, "centre_eV": -7.29, "lower_mark_eV": -7.6, "upper_mark_eV": -6.3}}, "states_at_the_fermi_level_per_eV_per_atom": 0.79, "mean_states_per_eV_per_atom_in_ranges_from_the_fermi_level": {"−1.5 to 0 eV": 1.13, "−0.3 to 0 eV": 0.78, "0 to 0.3 eV": 0.64, "0 to 1.5 eV": 0.4}, "shares_at_the_fermi_level_percent": {"Pt 5d": 60, "Pd 4d": 28, "the rest": 12}, "states_at_the_fermi_level_per_eV_per_atom_of_its_element": {"Pd 4d": 0.66, "Pt 5d": 1.07, "Zn 3d": 0.005}}, "structure": {"cell": {"a": 14.357, "b": 2.769, "c": 7.356, "beta": 114.65}, "sites": [["Pd", "2a", 0, 0, 0], ["Pd", "4i", 0.1572, 0, 0.7014], ["Pt", "4i", 0.182, 0, 0.3307], ["Pt", "4i", 0.4839, 0, 0.6668], ["Zn", "4i", 0.34, 0, 0.9941]], "relaxed_in": "r²SCAN", "starting_structure": "a calculated one from the Alexandria database"}, "ground_state": {"method": "r²SCAN", "program": "our DFT code", "energy_above_hull_meV_per_atom": 49, "magnetic_order": "none"}, "notes_on_the_results": {"notes": ["Within 1.5 eV of the Fermi level the density of states, per eV and atom and averaged over about 0.1 eV, is highest (1.68) at −1.40 eV. Within 1.5 eV of the Fermi level it is lowest (0.26) at the upper end of that range."]}, "run_times": {"this_property": ["Our DFT code, r²SCAN single point with density of states (9 atoms, 1,014 k-points, 5,760-point k-mesh for the density of states): 1.7 min on 16 vCPUs (Intel Xeon)."]}}